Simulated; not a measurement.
{"title": "CF₄ breaking the last Si–N back bond of (*N)SiF₃, on amorphous Si₃N₄ with 4.3 F and 4.3 NH per nm² (after 2 HF), at site 1", "sort": "cleavage of the last back bond", "process": "chemical etching, by neutral molecules or atoms in a vacuum, with no ions, light or solvent", "equation": "(*N)SiF₃ + CF₄(g) → *N(CF₃) + SiF₄(g)", "notation": "A star marks an atom that is bound to the rest of the solid, a dot a dangling bond, and (g) one molecule or atom in the gas.", "surface": "amorphous Si₃N₄ with 4.3 F and 4.3 NH per nm². The surface had already been through (*N)₃SiF + HF(g) → (*N)₂SiF₂ + *NH. Then came (*N)₂SiF₂ + HF(g) → (*N)SiF₃ + *NH. Each earlier step gave the lowest such product that a search found, whatever its barrier. The values are those of this slab's site 1 alone, and a glass's other sites can differ widely, even with the same formula.", "molecules": ["CF₄, carbon tetrafluoride"], "series": [{"series": "A molecule breaks one of a surface atom's bonds (the proton's relay: none; the surface: amorphous Si₃N₄ with 4.3 F and 4.3 NH per nm²; the site: 1; the bond: to *N (a back bond); the atom's end groups: F₃; the atom's bonds to the solid: 1; the earlier steps: 2 × HF)", "what_changes": "the etchant", "here": "CF₄"}, {"series": "A molecule breaks one of a surface atom's bonds (the etchant: CF₄; the proton's relay: none; the atom's end groups: F₃; the atom's bonds to the solid: 1; the earlier steps: 2 × HF; the kind of bond: one to the solid)", "what_changes": "the surface and its site", "here": "amorphous Si₃N₄ with 4.3 F and 4.3 NH per nm²; site 1; (*N)SiF₃; bond to *N (a back bond)"}, {"series": "A molecule breaks one of a surface atom's bonds (the etchant: CF₄; the proton's relay: none; the surface: amorphous Si₃N₄ with 4.3 F and 4.3 NH per nm²; the site: 1; the atom's end groups at first: F; the kind of bond: one to the solid; the earlier steps' gas: HF)", "what_changes": "the number of earlier steps on that atom", "here": "2, (*N)SiF₃, bond to *N (a back bond)"}], "method": {"slab": "The slab was cut from a glass that learned NEP potentials quenched from the melt, and that r²SCAN+rVV10 relaxed to zero stress. Its lower part is held, and the cut bonds there are capped with H. The learned PET-MAD-S 1.6 annealed both the glass and the slab's top, and r²SCAN+rVV10 then chose among several forms. For this record DFT relaxed all but the 39 held atoms of the slab's 99 (Si₃₁N₄₁H₂₀F₇), in a periodic cell of 10.73 by 10.87 Å at 87° (1.16 nm²) that is 25 Å high. The cell's sides and the held atoms' places were set beforehand, with our DFT code, another plane-wave PAW code.", "dft": "Plane-wave PAW DFT in VASP 6.6.1, with a cutoff of 500 eV, the Γ point alone, Gaussian smearing of 0.01 eV and a dipole correction. Each gas is one molecule in a box, at the same cutoff. The PAW datasets are VASP's C_GW_new, F_GW_new, H_GW, N_GW_new and Si, whose projectors are applied in real space on slabs. Structures were converged on r²SCAN+rVV10's own forces, to 0.03 eV/Å unless a doubt says otherwise, by our optimiser, in which a learned potential only chooses the next point. Each energy is then a single point from a fresh start, with its total moment held at a whole number. Where a closed shell on a slab had orbitals that polarise easily, or a narrow gap, a start with opposed moments was tried too, and a triplet if that won, if the gap was narrow or, in r²SCAN+rVV10, if one atom had filled and empty levels close together. A molecule with a small gap was tried at other total moments. Other methods began from r²SCAN+rVV10's moments, and on a slab kept an open shell's total. The lowest state is given, and that search can miss a lower one. The values in HSE06-D3(BJ), rev-vdW-DF2 and RPBE are such single points on r²SCAN+rVV10's structures, and not those methods' own minima or saddles. RPBE has no dispersion term, so can put a state that dispersion binds, as it does a large adsorbed molecule, far too high. Short launches in RPBE start each run, seed its spins, and print the charges of r²SCAN+rVV10's orbitals, which they then hold still. Their energies and forces, of which VASP can warn, aren't used. HSE06's exact exchange is on VASP's coarser grid (PRECFOCK = Fast), which by an estimate puts about 1% of such cases off by 0.02 to 0.05 eV, or over 10% of a small value.", "search": "Paths were searched with the potential PET-MAD (PET-MAD-S 1.6, learned from r²SCAN without spin), with D3(BJ) added. From 1 choice of reacting atoms it relaxed 106 poses with the bonds half made, tried to climb from 13 of them to saddles, and drove the bonds from 26 other starts, and found 2 paths, repeats included. One of the lowest paths was then tried in DFT. Each saddle has a negative curvature in DFT, and was followed down on both sides. A lower path, or another reaction altogether, may exist. Any barrier between the gas and the path's start wasn't searched for in DFT. Beside those counts, a second search from 25 new starts, with another learned potential, offered DFT no further path. The lowest product was also sought by a second search, from new starts.", "zero_point_terms": "They are harmonic, from the vibrations of 12 atoms at and around the reacting bonds, with all the others held. DFT's are from central differences of 0.03 Å, which soften the turning of an X–H, so that a free H₂'s or HF's reads up to about 200i cm⁻¹. "}, "known_errors": ["Where 17 saddles from the same search were set against experiments, mostly for small molecules on silicon and metals, r²SCAN+rVV10's energy from the gas was off by 0.38 eV on average (70% of their mean size), and too low in 16. Against seven measured activation energies of eliminations from silanes, halodisilanes and germanes in the gas, r²SCAN+rVV10 with zero-point terms was off by 0.18 eV on average (8%), and missed our mark on the changes between like reactions (0.28 eV off, or about 100% of their mean size). On those molecules ωB97M-V (7%) and CCSD(T) (5%) met our marks. The highest step of one atom's removal didn't predict the measured activation energies of eight whole etches of Si and SiO₂, and missed our mark. Three of those, all by halogens or their atoms, had a stage for which no path to a stable product was found, and the other five were off by 0.8 eV on average (about 80%). These checks, and any counts of repeated searches, are from calculations in our DFT code, another code. The quickest 26 of 28 steps that were searched afresh in both codes had the same sort of outcome, though in one a search found only a part of the path. Their r²SCAN+rVV10 barriers and other energies differed by a mean 0.018 eV (under 2%), and by at most 0.05 eV but for two reaction energies (0.13 and 0.28 eV), whose searches probably found different products. The other 2 weren't compared.", "In a random 44 steps with a whole barrier, a harder search from another seed moved that by a mean 0.04 eV (3%), and lowered no highest saddle by over 0.05 eV, but in two it found only a barrier 0.3 or 0.5 eV (5 or 48%) higher. Of eight with a partial or stray path, it lowered one by 1.05 eV (75% of those barriers' mean). Of 11 with no barrier, it gave a saddle in one. ", "Energies are electronic ones, extrapolated to no smearing, with no zero-point, thermal or entropy terms and no spin–orbit coupling. They hold for this slab and coverage, and the slab's size wasn't varied for this case.", "A surface that earlier steps prepared may not be in its lowest form. "], "doubts": ["This is one patch of 1.2 nm² of one glass, whose sites differ from each other and from other patches'. Its top has tetrahedra that share an edge, which may be unusually reactive.", "Some of these results are doubtful; see the notes after them."], "reacting_bonds": {"mechanism_searched": "The reacting Si atom gains F, and the N atom from which it parts gains CF₃.", "site_and_mechanism": "directly", "bonds_to_form": ["Si71–F101", "N70–C100"], "bonds_to_break": ["F101–C100", "Si71–N70"]}, "outcome": "One saddle was found on the path.", "values": [{"quantity": "barrier", "definition": "The energy of the saddle less that of the adsorbed complex. The path itself starts 0.09 eV above the latter, and no barrier between those two was calculated.", "eV": {"r²SCAN+rVV10": 3.52, "HSE06-D3(BJ)": 4.04, "rev-vdW-DF2": 3.37, "RPBE": 3.79}, "agreement": "The slab's 3 methods with dispersion span 0.67 eV, or 19% of r²SCAN+rVV10's value.", "zero_point_term_to_add_eV": {"r²SCAN+rVV10": -0.04}}, {"quantity": "saddle's energy from the gas", "definition": "The energy of the saddle less that of the reactants apart. It's negative where the saddle lies below the gas's level.", "eV": {"r²SCAN+rVV10": 3.16, "HSE06-D3(BJ)": 3.78, "rev-vdW-DF2": 3.06, "RPBE": 3.91}, "agreement": "The slab's 3 methods with dispersion agree on the sign, and span 0.72 eV, or 23% of r²SCAN+rVV10's value. RPBE, without dispersion, has the same sign as r²SCAN+rVV10.", "zero_point_term_to_add_eV": {"r²SCAN+rVV10": -0.03}}, {"quantity": "reverse barrier", "definition": "The energy of the saddle less that of the path's end.", "eV": {"r²SCAN+rVV10": 4.11, "HSE06-D3(BJ)": 4.5, "rev-vdW-DF2": 3.93, "RPBE": 4.36}, "agreement": "The slab's 3 methods with dispersion span 0.57 eV, or 14% of r²SCAN+rVV10's value.", "zero_point_term_to_add_eV": {"r²SCAN+rVV10": -0.04}}, {"quantity": "largest rise", "definition": "Each method's own largest rise from one state to a later one, between the reactants and the products, among the states that it calculated. In r²SCAN+rVV10 it's from the adsorbed complex to the saddle.", "eV": {"r²SCAN+rVV10": 3.52, "HSE06-D3(BJ)": 4.04, "rev-vdW-DF2": 3.37, "RPBE": 3.91}, "agreement": "The slab's 3 methods with dispersion span 0.67 eV, or 19% of r²SCAN+rVV10's value.", "zero_point_term_to_add_eV": {"r²SCAN+rVV10": -0.04}}, {"quantity": "adsorption energy", "definition": "The energy of the adsorbed complex less that of the reactants apart. It's negative where the gas binds, before it reacts. Only places near the reacting sites were searched.", "eV": {"r²SCAN+rVV10": -0.36, "HSE06-D3(BJ)": -0.26, "rev-vdW-DF2": -0.31, "RPBE": 0.11}, "agreement": "The slab's 3 methods with dispersion agree on the sign, and span 0.10 eV, or 28% of r²SCAN+rVV10's value. RPBE, without dispersion, has the opposite sign to r²SCAN+rVV10.", "zero_point_term_to_add_eV": {"r²SCAN+rVV10": 0.01}}, {"quantity": "reaction energy", "definition": "The energy of the products apart less that of the reactants apart. It's negative where the step releases energy. The surface after was relaxed from this path's end, and may not be in its lowest form.", "eV": {"r²SCAN+rVV10": -0.58, "HSE06-D3(BJ)": -0.4, "rev-vdW-DF2": -0.61, "RPBE": -0.64}, "agreement": "The slab's 3 methods with dispersion agree on the sign, and span 0.21 eV, or 36% of r²SCAN+rVV10's value. RPBE, without dispersion, has the same sign as r²SCAN+rVV10.", "zero_point_term_to_add_eV": {"r²SCAN+rVV10": -0.02}}, {"quantity": "reaction energy before anything leaves", "definition": "The energy of the path's end less that of the reactants apart.", "eV": {"r²SCAN+rVV10": -0.95, "HSE06-D3(BJ)": -0.71, "rev-vdW-DF2": -0.87, "RPBE": -0.45}, "agreement": "The slab's 3 methods with dispersion agree on the sign, and span 0.24 eV, or 25% of r²SCAN+rVV10's value. RPBE, without dispersion, has the same sign as r²SCAN+rVV10.", "zero_point_term_to_add_eV": {"r²SCAN+rVV10": 0.01}}, {"quantity": "desorption energy of what leaves", "definition": "The energy of the products apart less that of the path's end. It includes the surface's relaxation afterwards, and no barrier to it was searched for.", "eV": {"r²SCAN+rVV10": 0.37, "HSE06-D3(BJ)": 0.31, "rev-vdW-DF2": 0.26, "RPBE": -0.19}, "agreement": "The slab's 3 methods with dispersion agree on the sign, and span 0.11 eV, or 30% of r²SCAN+rVV10's value. RPBE, without dispersion, has the opposite sign to r²SCAN+rVV10.", "zero_point_term_to_add_eV": {"r²SCAN+rVV10": -0.02}}], "rate_constants": {"about": "log₁₀ of rates in s⁻¹ over one saddle at one site, by harmonic transition-state theory. Each takes its method's energies, and r²SCAN+rVV10's quantum vibrations of the atoms that the zero-point terms cover, with those under 50 cm⁻¹ raised to that. The spread is that of the methods with dispersion. It isn't the whole error, since tunnelling, other paths, anharmonic motion and the other atoms' entropy are left out. None is given where a barrier is too low for the theory, or from a molecule that the method binds by under 3kT. They haven't been checked against measurements, and aren't rates of growth or etching.", "tables": [{"of": "From the gas over the saddle. It's for a free site and an ideal gas at 1 Torr, and holds while adsorbed molecules mostly desorb again. None is given where they would mostly fill the site.", "rates": [{"celsius": 25, "log10_per_second": {"r²SCAN+rVV10": -52.1, "HSE06-D3(BJ)": -62.7, "rev-vdW-DF2": -50.5, "RPBE": -64.8}, "spread_in_decades": 12.2}, {"celsius": 250, "log10_per_second": {"r²SCAN+rVV10": -29.0, "HSE06-D3(BJ)": -35.0, "rev-vdW-DF2": -28.1, "RPBE": -36.2}, "spread_in_decades": 6.9}, {"celsius": 600, "log10_per_second": {"r²SCAN+rVV10": -16.5, "HSE06-D3(BJ)": -20.1, "rev-vdW-DF2": -15.9, "RPBE": -20.8}, "spread_in_decades": 4.2}]}, {"of": "From the adsorbed complex over the saddle. The molecule can desorb instead, so this doesn't rank gases by how readily they react.", "rates": [{"celsius": 25, "log10_per_second": {"r²SCAN+rVV10": -47.8, "HSE06-D3(BJ)": -56.6, "rev-vdW-DF2": -45.2, "RPBE": null}, "spread_in_decades": 11.4}, {"celsius": 250, "log10_per_second": {"r²SCAN+rVV10": -22.5, "HSE06-D3(BJ)": -27.5, "rev-vdW-DF2": -21.0, "RPBE": null}, "spread_in_decades": 6.5}, {"celsius": 600, "log10_per_second": {"r²SCAN+rVV10": -9.0, "HSE06-D3(BJ)": -12.0, "rev-vdW-DF2": -8.1, "RPBE": null}, "spread_in_decades": 3.9}]}, {"of": "Backwards from the path's end over the saddle. The molecule can desorb instead, so this doesn't rank gases by how readily they react.", "rates": [{"celsius": 25, "log10_per_second": {"r²SCAN+rVV10": -57.4, "HSE06-D3(BJ)": -64.0, "rev-vdW-DF2": -54.5, "RPBE": null}, "spread_in_decades": 9.5}, {"celsius": 250, "log10_per_second": {"r²SCAN+rVV10": -27.8, "HSE06-D3(BJ)": -31.5, "rev-vdW-DF2": -26.1, "RPBE": null}, "spread_in_decades": 5.4}, {"celsius": 600, "log10_per_second": {"r²SCAN+rVV10": -12.0, "HSE06-D3(BJ)": -14.2, "rev-vdW-DF2": -11.0, "RPBE": null}, "spread_in_decades": 3.2}]}]}, "notes": ["A separate search over sites and conformers found no product of this equation alone that lies more than 0.05 eV below this path's.", "HSE06-D3(BJ)'s values, and any that build on them, are less sure for the saddle, where r²SCAN+rVV10's gap is under 0.3 eV, since exact exchange on so few k-points can open a false gap."], "states": {"about": "All of these are r²SCAN+rVV10's, unless a key names another method. An atom's number is its place in the cell, and a bonded neighbour is any atom within about 1.3 times the sum of the covalent radii, which at a saddle can be a mere contact. Energies count from the surface before the step, with any arriving gas far away. An imaginary wavenumber is from DFT's curvature along a direction that the optimiser's model gave, so its size is roughly a lower limit. Stiff vibrations are the harmonic ones above 1300 cm⁻¹, of the atoms around the reacting bonds alone. An atom's moment is that within its Voronoi cell. A slab's gap and edges are those of the whole thin slab at its k-points, surface states and underside included, so they aren't the material's own. Where a molecule has no bound empty level, its LUMO is a state of its box. The dipole is the whole cell's, and is positive where its positive end is on top. Bader's charges are from VASP's smooth valence density, in basins that critic2 found, and in tests lay up to 0.23 e from those of our DFT code (about 6% of Si's, and 10% of H's). ", "in_order": [{"state": "the surface before the step", "is": "a minimum", "lengths_Å": {"Si71–N70": 1.67}, "bonded_neighbours_Å": {"N70": "Si71 1.67, Si69 1.72, Si60 1.77", "Si71": "F95 1.57, F98 1.58, F96 1.58, N70 1.67"}, "bader_charges_e": {"N70": -2.32, "Si71": 3.25}, "gap_eV": {"r²SCAN+rVV10": 4.21, "HSE06-D3(BJ)": 5.08}, "band_edges_from_the_vacuum_eV": {"r²SCAN+rVV10": {"highest_filled": -6.19, "lowest_empty": -1.97}, "HSE06-D3(BJ)": {"highest_filled": -6.86, "lowest_empty": -1.79}}, "dipole_e_Å": -0.58}, {"state": "the arriving gas", "is": "a molecule of CF₄", "lengths_Å": {"F101–C100": 1.32}, "bonded_neighbours_Å": {"C100": "F103 1.32, F104 1.32, F101 1.32, F102 1.32", "F101": "C100 1.32"}, "bader_charges_e": {"C100": 2.64, "F101": -0.66}, "homo_lumo_gap_eV": {"r²SCAN+rVV10": 10.78, "HSE06-D3(BJ)": 11.86}}, {"state": "the adsorbed complex", "is": "a minimum off the path, the lowest that was found with the gas whole, which may lie at another site", "energy_eV": -0.36, "lengths_Å": {"F101–C100": 1.33, "F101–H88": 2.44, "F101–Si71": 3.29}, "bonded_neighbours_Å": {"Si71": "F96 1.57, F95 1.58, F98 1.58, N70 1.67", "H88": "N67 1.02", "C100": "F103 1.32, F104 1.32, F102 1.33, F101 1.33", "F101": "C100 1.33"}, "bader_charges_e": {"Si71": 3.25, "H88": 0.49, "C100": 2.63, "F101": -0.67, "sum over the atoms from the gas": -0.02}, "gap_eV": {"r²SCAN+rVV10": 4.21, "HSE06-D3(BJ)": 5.1}, "dipole_e_Å": -0.52}, {"state": "the path's start", "is": "a minimum", "energy_eV": -0.27, "lengths_Å": {"Si71–F101": 3.28, "N70–C100": 4.26, "F101–C100": 1.34, "Si71–N70": 1.67}}, {"state": "the saddle", "is": "a saddle", "energy_eV": 3.16, "lengths_Å": {"Si71–F101": 1.7, "N70–C100": 2.79, "F101–C100": 2.3, "Si71–N70": 1.79}, "angles_deg": {"C100–F101–Si71": 102, "N70–Si71–F101": 88, "F101–C100–N70": 56, "Si71–N70–C100": 83}, "stiff_vibrations_per_cm": [1418, 1492], "bonded_neighbours_Å": {"N70": "Si69 1.73, Si60 1.79, Si71 1.79", "Si71": "F95 1.60, F98 1.62, F96 1.67, F101 1.70, N70 1.79", "C100": "F104 1.26, F103 1.27, F102 1.28", "F101": "Si71 1.70"}, "bader_charges_e": {"N70": -2.15, "Si71": 3.28, "C100": 2.38, "F101": -0.82}, "moments_muB": {"cell": 0.0, "C100": 0.26, "N70": -0.15}, "gap_eV": {"r²SCAN+rVV10": 0.09, "HSE06-D3(BJ)": 0.52}, "dipole_e_Å": -0.64}, {"state": "the path's end", "is": "a minimum", "energy_eV": -0.95, "lengths_Å": {"Si71–F101": 1.56, "N70–C100": 1.39, "F101–C100": 3.82, "Si71–N70": 4.71}, "bonded_neighbours_Å": {"N70": "C100 1.39, Si69 1.74, Si60 1.78", "Si71": "F101 1.56, F95 1.56, F98 1.56, F96 1.57", "C100": "F104 1.35, F103 1.35, F102 1.37, N70 1.39", "F101": "Si71 1.56"}, "bader_charges_e": {"N70": -1.88, "Si71": 3.3, "C100": 2.28, "F101": -0.83}, "gap_eV": {"r²SCAN+rVV10": 4.28, "HSE06-D3(BJ)": 5.12}, "dipole_e_Å": -0.73}, {"state": "the surface after the step", "is": "a minimum", "lengths_Å": {"N70–C100": 1.39}, "bonded_neighbours_Å": {"N70": "C100 1.39, Si69 1.74, Si60 1.77", "C100": "F104 1.35, F103 1.36, F102 1.36, N70 1.39"}, "bader_charges_e": {"N70": -1.9, "C100": 2.29}, "gap_eV": {"r²SCAN+rVV10": 4.28, "HSE06-D3(BJ)": 5.11}, "band_edges_from_the_vacuum_eV": {"r²SCAN+rVV10": {"highest_filled": -6.36, "lowest_empty": -2.09}, "HSE06-D3(BJ)": {"highest_filled": -7.04, "lowest_empty": -1.93}}, "dipole_e_Å": -0.68}, {"state": "the leaving gas", "is": "a molecule of SiF₄", "lengths_Å": {"Si71–F101": 1.56}, "bonded_neighbours_Å": {"Si71": "F98 1.56, F96 1.56, F95 1.56, F101 1.56", "F101": "Si71 1.56"}, "bader_charges_e": {"Si71": 3.3, "F101": -0.82}, "homo_lumo_gap_eV": {"r²SCAN+rVV10": 10.5, "HSE06-D3(BJ)": 11.51}}]}, "structures": {"about": "Positions in Å of the reacting groups and the atoms that hold them, with the vacuum along +z. The minima and saddles are r²SCAN+rVV10's. The slab is periodic in its plane, so two bonded atoms may be printed a cell apart.", "the path's start": "Si60 4.49 10.63 12.25; Si69 2.21 9.28 12.91; N70 3.29 10.46 13.54; Si71 2.99 11.22 15.00; F95 3.14 10.28 16.25; F96 1.54 11.84 15.07; F98 3.99 12.43 15.20; C100 6.28 9.44 16.41; F101 6.12 10.30 15.40; F102 5.53 8.38 16.19; F103 7.55 9.09 16.47; F104 5.92 10.03 17.54", "the saddle": "Si60 4.48 10.62 12.29; Si69 2.20 9.27 12.95; N70 3.36 10.35 13.65; Si71 2.96 11.36 15.08; F95 2.27 10.65 16.33; F96 1.48 11.79 14.46; F98 3.39 12.92 15.17; C100 4.52 8.69 15.57; F101 4.50 10.99 15.71; F102 4.17 7.74 14.79; F103 5.77 8.94 15.60; F104 3.89 8.74 16.67", "the path's end": "Si60 4.52 10.63 12.22; Si69 2.19 9.31 12.90; N70 3.29 10.52 13.50; Si71 2.09 14.19 16.20; F95 2.05 13.32 17.50; F96 1.16 13.51 15.13; F98 1.56 15.62 16.55; C100 3.64 10.54 14.84; F101 3.55 14.26 15.68; F102 3.74 9.29 15.38; F103 4.84 11.13 15.03; F104 2.75 11.20 15.62"}, "notes_on_the_results": {"doubts": ["The single point of the saddle has a force of 0.38 eV/Å, where the run that made its structure had 0.03. That run had no spin, and the single point has moments."]}, "run_times": ["search for the lowest product with the learned potential PET-MAD and D3(BJ), 3 runs (97 to 104 atoms): 265 to 396 s each on 16 vCPUs (AMD EPYC, Intel Xeon).", "r²SCAN+rVV10 relaxation in VASP, with the learned potential PET-MAD choosing the steps, 2 runs (95 to 97 atoms): 328 to 342 s each on 16 vCPUs (AMD EPYC).", "r²SCAN+rVV10 single point in VASP, after a rough start in RPBE, 15 runs (95 to 104 atoms): 145 to 2,610 s each on 32 vCPUs (AMD EPYC, Intel Xeon).", "r²SCAN+rVV10 relaxation of a molecule in VASP, with the learned potential PET-MAD choosing the steps, 4 runs (2 to 5 atoms): 112 to 335 s each on 8 vCPUs (AMD EPYC, Intel Xeon).", "r²SCAN+rVV10 single point of a molecule in VASP, after a rough start in RPBE, 4 runs (2 to 5 atoms): 82 to 136 s each on 8 vCPUs (AMD EPYC, Intel Xeon).", "r²SCAN+rVV10 relaxation in VASP, with the learned potential PET-MAD choosing the steps, 10 runs (97 to 104 atoms): 200 to 627 s each on 32 vCPUs (AMD EPYC, Intel Xeon).", "relaxations with the learned potential PET-MAD and D3(BJ) (99 atoms): 523 s on 8 vCPUs (AMD EPYC).", "search for the step's paths with the learned potential PET-MAD and D3(BJ) (104 atoms): 8,030 s on 16 vCPUs (AMD EPYC).", "starts for a second search with the learned potential PET-MAD and D3(BJ) (104 atoms): 352 s on 8 vCPUs (AMD EPYC).", "searches for saddles and their ends with a learned potential, and not DFT (104 atoms): 186 s on one shared H100.", "r²SCAN+rVV10 search for saddles and their ends in VASP, with the learned potential PET-MAD choosing the steps, 2 runs (104 atoms): 10,534 to 86,433 s each on 32 vCPUs (AMD EPYC).", "first guesses at the step's saddles with the learned potential PET-MAD and D3(BJ) (104 atoms): 502 s on 16 vCPUs (AMD EPYC).", "relaxations with a learned potential, and not DFT (99 atoms): 53 s on one shared H100.", "checks of the proposed structures with the learned potential PET-MAD and D3(BJ) (104 atoms): 56 s on 8 vCPUs (Intel Xeon).", "rev-vdW-DF2 single point of a molecule in VASP, after a rough start in RPBE, 2 runs (5 atoms): 32 to 41 s each on 8 vCPUs (AMD EPYC).", "RPBE single point of a molecule in VASP, after a rough start in RPBE, 2 runs (5 atoms): 15 to 19 s each on 8 vCPUs (AMD EPYC).", "HSE06-D3(BJ) single point of a molecule in VASP, after a rough start in RPBE, 2 runs (5 atoms): 27 to 29 s each on 8 vCPUs (AMD EPYC).", "rev-vdW-DF2 single point in VASP, after a rough start in RPBE, 5 runs (99 to 104 atoms): 125 to 2,171 s each on 16 vCPUs (AMD EPYC, Intel Xeon).", "RPBE single point in VASP, after a rough start in RPBE, 5 runs (99 to 104 atoms): 106 to 236 s each on 16 vCPUs (AMD EPYC, Intel Xeon).", "HSE06-D3(BJ) single point in VASP, after a rough start in RPBE, 5 runs (99 to 104 atoms): 199 to 6,218 s each on 32 vCPUs (AMD EPYC, Intel Xeon).", "r²SCAN+rVV10 force constants by finite differences in VASP, 5 runs (99 to 104 atoms): 1,502 to 4,830 s each on 32 vCPUs (AMD EPYC).", "r²SCAN+rVV10 force constants by finite differences in VASP, 2 runs (5 atoms): 644 to 697 s each on 8 vCPUs (AMD EPYC)."]}